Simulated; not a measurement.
{"formula": "YNi2B2C", "space_group": "I4/mmm", "property": "sound speeds, the Debye temperature, and rough estimates of the thermal conductivity", "method": {"name": "Christoffel's equation for sound, starting from the crystal as relaxed in LDA", "program": "dft", "run_in": "LDA", "by_quantity": ["Debye temperature, longitudinal speed of sound, transverse speed of sound: LDA, from the elastic constants"], "in_general": "The elastic constants, from strained cells in the ground state's own method, give the speeds and the Debye temperature. Cahill's model gives the conductivity of a glass, and Slack's formula a rough one for the crystal, with no scattering calculated and the anharmonicity guessed from Poisson's ratio. In our test on 51 measured crystals, with r²SCAN's elastic constants, Slack's was typically off by a factor of 2.6, either way. The ground state's own program gives the stresses. Our own scripts fit the elastic constants to them, and apply the published formulas."}, "structure": {"cell": {"a": 3.474, "c": 10.211}, "sites": [["Y", "2a", 0, 0, 0], ["Ni", "4d", 0, 0.5, 0.25], ["B", "4e", 0, 0, 0.3549], ["C", "2b", 0, 0, 0.5]], "relaxed_in": "LDA", "starting_structure": "a calculated one from the Materials Project"}, "values": {"longitudinal_sound_speed_of_a_polycrystal_in_km/s": 7.1, "shear_sound_speed_of_a_polycrystal_in_km/s": 3.6, "Debye_mean_of_the_sound_speeds_in_km/s": 3.99, "highest_sound_speed_in_any_direction_in_km/s": 7.78, "lowest_sound_speed_in_any_direction_in_km/s": 3.24, "acoustic_impedance_of_a_polycrystal_in_MRayl": 45.9, "Debye_temperature_from_the_elastic_constants_in_K": 547, "least_lattice_thermal_conductivity_at_300_K_by_Cahill's_model_in_W/(m_K)": 1.33, "lattice_thermal_conductivity_at_300_K_by_Slack's_formula_in_W/(m_K)": null}, "notes_on_the_results": {"notes": ["Sound, from the elastic constants by the DFT code's LDA: in a polycrystal 7.10 km/s lengthwise and 3.60 in shear, from a bulk modulus of 214 GPa, a shear modulus of 83.6 GPa and a density of 6.46 g/cm³. Its acoustic impedance is 45.9 MRayl.", "The three waves' speeds in km/s are 7.07, 4.77 and 3.24 along a; 6.86, 3.24 and 3.24 along c. Over all directions they range from 3.24 to 7.78.", "Debye temperature: 547 K, from a mean speed of 3.99 km/s, which is over the single crystal's directions and weights the slowest waves most.", "Cahill's model gives 1.33 W/(m K) at 300 K for the conductivity that its lattice would have as a glass, which is roughly the least that it could have.", "In LDA it is a metal, whose electrons carry and scatter heat, so Slack's estimate is left out."]}, "run_times": {"this_calculation": ["LDA relaxation in a fixed cell for the elastic constants, 4 runs (6 atoms, 19×19×19 k-mesh): from 32 s (3 steps) to 39 s (4 steps) on 16 vCPUs (AMD EPYC), summing to 2.3 min."]}}